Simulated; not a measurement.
{"material": "perovskite CaTiO₃ with 2 Na for Ca and 1 O vacancy in 8 formula units, in the lowest arrangement found, stress-free", "wanted": "its permittivity, soft modes and gap, as a capacitor's dielectric", "series": ["perovskite ATiO₃ with 2 Na for A and 1 O vacancy in 8 formula units, in the lowest arrangement found, stress-free: A changes", "perovskite CaTiO₃ with 2 M for Ca and 1 O vacancy in 8 formula units, in the lowest arrangement found, stress-free: M changes"], "method": "Plane-wave PAW DFT in VASP 6.6.1 (a patched build, r10), at 0 K and without spin, in a neutral periodic cell, Ca₆Na₂Ti₈O₂₃. It has a cutoff of 600 eV, mostly the GW potentials, a correction for Pulay stress, and 8 k-points, moved a quarter of a step off Γ. The learned potential PET-MAD relaxed all 7 distinct arrangements of the added and missing atoms. It then searched for distortions from 188 shaken starts, and PBEsol relaxed its lowest 6 minima and went on from the lowest. The arrangements had two searches, of which the second and longer favoured symmetric ones, and replaced the first only if PBEsol put it 3 meV per formula unit lower. Each functional relaxed the atoms and the lattice itself, and went on downhill wherever a vibration at Γ was unstable, alone or with a strain, whose stiffness was taken from the learned potential. So only distortions with this cell's period were tried. PBEsol then relaxed the cell again from forms in which some or all of its oppositely polarised chains of octahedra were made parallel, and from the forms into which a field of 1 MV/cm, in any functional, had switched it while storing under a quarter of its work. The forms that the field gave in r²SCAN+rVV10 were also relaxed in their own functional. None ended in another form of this phase that was clearly lower. Force constants are by central differences: along all 114 directions in PBEsol, and along the soft and polar ones (24 in r²SCAN+rVV10 and 25 in the LDA) in the others, with PBEsol's between the rest. Optical permittivities and Born charges are by perturbation theory, which VASP doesn't have for meta-GGAs. So each permittivity that is labelled r²SCAN+rVV10 has that functional's structure and forces, but PBEsol's optical part and Born charges on that structure. For fields of 1 MV/cm, the atoms are relaxed at fixed strain under the field's forces on their zero-field Born charges, with the symmetry that the field leaves. Gaps are on a finer mesh through Γ. A hybrid's is for the r²SCAN+rVV10 structure, as PBEsol's gap there plus the hybrid's change from it on a coarse mesh. The dielectric-dependent hybrid is PBE0 with its share of exact exchange set to 1 over PBEsol's mean optical permittivity there. In r²SCAN+rVV10 the force on an atom of Na has a numerical ripple as it crosses the real-space grid. That was measured by sliding the whole crystal rigidly, at one k-point, and taken off the force constants, though some of it remains in the structure and in the values in a field. ", "definitions": "Permittivities are relative and at fixed strain, for one domain with classical ions at 0 K, and have no part from moving walls, hopping defects or carriers. a, b and c are the conventional axes of the ideal perovskite structure, as this cell deforms them. Where it shears them, values along a, b and c are along the three perpendicular directions that lie nearest to them. A mean is a third of the trace. A numerical range is for every force constant being 0.1 eV/Å² stiffer or softer, and a permittivity is given as over a value where a direction that carries a dipole is too flat to resolve. The permittivity between two fields is the change in electric displacement over the change in field, each applied to the relaxed cell. An axis's soft mode is the lowest transverse vibration that gives at least a tenth of the ions' permittivity along it, or else the one that gives most. Where several give about a tenth, a slight change in the forces can change which that is. A negative frequency is an imaginary one. A polar distortion is one that allows a polarisation which the ions on their ideal sites wouldn't, and may be only a dopant's off-centring. Shifts are from the nearest ideal sites, less the anions' mean shift. Their polarisation has no part from the electrons, and includes that of the atoms that move around a dopant or vacancy, which isn't ferroelectricity. Space groups hold within 0.012 Å, and coordinations are Hoppe's effective ones. A cell's framework is the bonds of the cations on Ti's sites, up to 1.3 times each one's mean length. The cell counts as its phase while it keeps most of the ideal framework's bonds, gains few others, and keeps roughly its shape, so it may be tilted, distorted, or rebuilt around a dopant.", "known_errors": ["Against measurements, where the first method is judged by marks that were set beforehand. In these checks alone, a cell with any polar distortion counts as having a 1/ε of 0, since none of the measured crystals is ferroelectric.", "1/ε of titanates and KTaO₃ at room temperature, in r²SCAN+rVV10, PBEsol and the LDA: 5 values are off by a mean 46%, 61% and 32%, or with signs −43%, −61% and −12% (mark 20%). That misses. Scored again afterwards, with each polar cell's own permittivity: 5 values are off by a mean 36%, 42% and 32%, or with signs −33%, −41% and −12%.", "1/ε of rutile, titanates and BaZrO₃ under 50 K, in r²SCAN+rVV10, PBEsol and the LDA: 6 values are off by a mean 32%, 49% and 31%, or with signs −27%, −49% and −2.7% (mark 20%). That misses.", "1/ε between undoped oxides or their axes, in r²SCAN+rVV10, PBEsol and the LDA: 20 changes are off by 23%, 24% and 26% of their mean size (mark 50%); the sign is right in 20, 20 and 20 of 20 (mark 80%). That passes. Scored again afterwards, with each polar cell's own permittivity: 20 changes are off by 24%, 26% and 26% of their mean size; the sign is right in 20, 19 and 20 of 20.", "1/ε with doping or alloying, in rutile, perovskites and MgO, where Al in rutile has only a sign, in r²SCAN+rVV10, PBEsol and the LDA: 7 changes are off by 132%, 122% and 136% of their mean size (mark 50%); the sign is right in 8, 5 and 7 of 10 (mark 80%). That misses. Scored again afterwards, with each polar cell's own permittivity: 7 changes are off by 62%, 72% and 63% of their mean size; the sign is right in 8, 6 and 7 of 10.", "Whether a crystal, alloy or strained film is ferroelectric when cold, in r²SCAN+rVV10, PBEsol and the LDA: it's right in 17, 15 and 17 of 19 (mark 80%). That passes.", "SrTiO₃'s permittivity between ±1 MV/cm at room temperature, from a fit that is probably extrapolated, and which of two directions in rutile a field lowers more, in r²SCAN+rVV10, PBEsol and the LDA: 1 value is off by 39%, 54% and 17%, or with signs 39%, 54% and 17% (mark 30%); the sign is right in 1, 1 and 1 of 1 (mark 100%). That misses.", "Undoped oxides' soft modes at room temperature, in r²SCAN+rVV10, PBEsol and the LDA: 11 values are off by a mean 17%, 27% and 15%, or with signs −14%, −27% and −9% (mark 15%). That misses.", "Undoped oxides' lattice constants at room temperature, in r²SCAN+rVV10, PBEsol and the LDA: 12 values are off by a mean 0.2%, 0.3% and 1.2%, or with signs −0.2%, −0.3% and −1.2% (mark 0.5%). That passes.", "Undoped oxides' optical permittivity, which for the first method is PBEsol's on its structure, in r²SCAN+rVV10, PBEsol and the LDA: 7 values are off by a mean 15%, 16% and 15%, or with signs 15%, 16% and 15% (mark 10%). That misses.", "Undoped oxides' gaps, mostly optical ones, in HSE06, the dielectric-dependent hybrid, r²SCAN+rVV10, PBEsol and the LDA: 18 values are off by a mean 8%, 6%, 29%, 42% and 40%, or with signs −2.6%, 3.0%, −29%, −42% and −40% (mark 10%); 11 changes are off by 38%, 20%, 38%, 48% and 43% of their mean size (mark 50%); the sign is right in 10, 11, 10, 9 and 10 of 11 (mark 80%). That passes.", "Undoped CaTiO₃'s permittivity in r²SCAN+rVV10 is about 290 to 590 along its axes, against a measured 170 at room temperature (quoted by Železný and others).", "A ferroelectric cell's permittivity is that of one frozen domain. So a dopant or strain that makes it more polar can lower it here, and yet raise it at room temperature, by bringing the Curie point nearer. No such permittivity has a check against measurements.", "A finer k-mesh moved a soft mode's force constant by up to 0.1 eV/Å² in rutile, anatase and SrTiO₃, which is about 3% of a permittivity of 100, and 30% of one of 1,000. Equivalent axes can differ by as much. Four cases were repeated whole on finer meshes, which moved their gaps by under 1%.", "In the first 63 repeats in Quantum ESPRESSO, with other potentials, PBEsol's 1/ε differed by a median 3%. Soft crystals differed more: KTaO₃'s permittivity was about 330 here and 2,500 there, and BaO's 109 and 75.", "A doped cell is one arrangement, and not an average over them. So the arrangement, and the cell's shape, can decide the sign of a change, and of a trend with the share.", "The learned potential slightly favours polar forms. Of the first 135 cells that were searched again from another seed, two ended lower, by 1 and 4 meV per formula unit. "], "doubts": ["Some of these results are doubtful; see the notes after them."], "static_permittivity_along_a_b_c": {"r²SCAN+rVV10": [140, 64.9, 89.7], "PBEsol": [130, 61.1, 93.4], "LDA": [162, 73.2, 82.3]}, "mean_static_permittivity": {"r²SCAN+rVV10": 98.1, "PBEsol": 94.7, "LDA": 106}, "principal_static_permittivities": {"r²SCAN+rVV10": [58.0, 96.0, 140], "PBEsol": [55.4, 97.6, 131], "LDA": [64.5, 90.6, 163]}, "optical_permittivity_along_a_b_c": {"PBEsol on the r²SCAN+rVV10 structure": [5.65, 5.79, 5.92], "PBEsol": [5.61, 5.73, 5.89], "LDA": [5.77, 5.94, 6.0]}, "along a (the most polarisable axis in PBEsol)": {"static_permittivity's_numerical_range": {"r²SCAN+rVV10": [127, 160], "PBEsol": [118, 147], "LDA": [148, 185]}, "permittivity_between_fields_of_±1_MV_per_cm": {"r²SCAN+rVV10": 154, "PBEsol": 169, "LDA": 128}, "polarisation_gained_in_each_field_uC_per_cm2": {"r²SCAN+rVV10": [17.21, 9.86], "PBEsol": [17.97, 11.81], "LDA": [13.49, 8.96]}, "energy_stored_in_each_field_J_per_cm3": {"r²SCAN+rVV10": [3.99, 3.88], "PBEsol": [4.12, 3.94], "LDA": [4.04, 3.87]}}, "soft_mode_along_a_b_c_per_cm": {"r²SCAN+rVV10": [58, 89, 101], "PBEsol": [86, 84, 84], "LDA": [82, 82, 210]}, "its_share_of_the_ions'_permittivity": {"r²SCAN+rVV10": [0.14, 0.26, 0.13], "PBEsol": [0.28, 0.1, 0.21], "LDA": [0.22, 0.14, 0.29]}, "the_cell's_lowest_and_highest_optical_vibration_per_cm": {"PBEsol": [55, 856]}, "gap_eV": {"r²SCAN+rVV10": 2.76, "PBEsol": 2.36, "LDA": 2.37, "HSE06": 3.93, "dielectric-dependent hybrid": 3.96}, "dielectric-dependent_hybrid's_share_of_exact_exchange": 0.173, "space_group": {"r²SCAN+rVV10": "P1, with a polar distortion", "PBEsol": "P1, with a polar distortion", "LDA": "P1, with a polar distortion"}, "a_b_c_A": {"r²SCAN+rVV10": [3.837, 3.809, 3.792], "PBEsol": [3.839, 3.81, 3.787], "LDA": [3.792, 3.764, 3.754]}, "angles_deg": {"r²SCAN+rVV10": [90.9, 90.0, 90.0], "PBEsol": [91.0, 89.9, 90.0], "LDA": [91.2, 90.0, 90.0]}, "volume_per_formula_unit_A3": {"r²SCAN+rVV10": 55.41, "PBEsol": 55.38, "LDA": 53.57}, "mean_polar_shift_of_Ti_along_a_b_c_A": {"r²SCAN+rVV10": [-0.015, -0.081, -0.036], "PBEsol": [-0.012, -0.091, -0.036], "LDA": [-0.009, -0.066, -0.032]}, "polarisation_of_the_ions'_shifts_by_formal_charges_uC_per_cm2": {"r²SCAN+rVV10": 13.8, "PBEsol": 15.3, "LDA": 11.7}, "mean_angle_at_the_anions_that_join_octahedra_deg": {"r²SCAN+rVV10": 155.1, "PBEsol": 155.0, "LDA": 154.2}, "what_explains_them_in_r²SCAN+rVV10": {"by_element": {"Na": {"mean_bond_A": 2.564, "shortest_bond_A": 2.314, "coordination": 7.8, "largest_shift_A": 0.13, "mean_PBEsol_born_charge_along_a_b_c_e": [1.13, 1.05, 1.1]}, "Ca": {"mean_bond_A": 2.455, "shortest_bond_A": 2.303, "coordination": 7.6, "largest_shift_A": 0.45, "mean_PBEsol_born_charge_along_a_b_c_e": [2.5, 2.42, 2.39]}, "Ti": {"mean_bond_A": 1.927, "shortest_bond_A": 1.816, "coordination": 5.5, "largest_shift_A": 0.24, "mean_PBEsol_born_charge_along_a_b_c_e": [6.08, 6.41, 6.64]}, "O": {"largest_shift_A": 0.69, "mean_PBEsol_born_charge_along_a_b_c_e": [-2.86, -2.95, -3.03]}}, "framework's_bonds": {"ideal": 46, "lost": 0, "new": 0}, "cations_on_the_sites_beside_each_anion_vacancy": ["Ti Ti"], "valence_edge": {"over_the_mean_potential_at_the_oxygen_cores_eV": 122.12, "elements'_shares": {"O": 0.96}}, "conduction_edge": {"over_the_mean_potential_at_the_oxygen_cores_eV": 124.88, "elements'_shares": {"Ti": 0.95}}}, "changes": {"from": "perovskite CaTiO₃, stress-free", "1000 over the mean static permittivity": {"r²SCAN+rVV10": 8.2, "PBEsol": 10.4, "LDA": 4.2, "methods_agree_on_the_sign": "yes", "note": "In PBEsol this change is only an estimate, since a direction in the cell that it's compared with is too flat to resolve. With a force constant of 0.02 eV/Å² there, 1000 over that cell's permittivity is 0.2, but it could be from 0 to 0.9."}, "the permittivity between fields of ±1 MV/cm along the most polarisable axis": {"r²SCAN+rVV10": -37.0, "PBEsol": -39.0, "LDA": -21.0, "methods_agree_on_the_sign": "yes"}, "the gap, in eV": {"r²SCAN+rVV10": -0.08, "PBEsol": -0.07, "LDA": -0.05, "HSE06": -0.04, "dielectric-dependent hybrid": 0.1, "methods_agree_on_the_sign": "no"}}, "r²SCAN+rVV10_structure": {"cell_A": [[7.674, -0.001, 0.003], [-0.001, 7.618, -0.063], [0.003, -0.063, 7.584]], "fractional_positions": {"Na": "0.9953 0.0031 0.9993; 0.5017 0.0202 0.4985", "Ca": "0.9985 0.9846 0.5255; 0.0027 0.4441 0.0007; 0.0010 0.4813 0.5287; 0.5014 0.0264 0.9699; 0.4993 0.5224 0.9835; 0.4949 0.4956 0.4868", "Ti": "0.2510 0.2328 0.2527; 0.2539 0.2449 0.7462; 0.2253 0.7405 0.2374; 0.2443 0.7503 0.7523; 0.7498 0.2359 0.2548; 0.7469 0.2480 0.7465; 0.7738 0.7424 0.2366; 0.7447 0.7473 0.7465", "O": "0.2246 0.2201 0.0049; 0.9970 0.2978 0.2753; 0.2127 0.9942 0.2941; 0.2693 0.2971 0.5033; 0.0007 0.2295 0.7216; 0.2900 0.0044 0.7187; 0.3122 0.7907 0.0120; 0.9995 0.6979 0.1793; 0.3040 0.5119 0.2216; 0.2221 0.7163 0.4950; 0.0060 0.7957 0.7732; 0.2163 0.5075 0.7935; 0.7720 0.2257 0.0066; 0.4977 0.2047 0.2353; 0.7799 0.9962 0.2958; 0.7271 0.3002 0.5043; 0.5006 0.2886 0.7829; 0.7179 0.0055 0.7196; 0.6939 0.7930 0.0110; 0.6849 0.5185 0.2278; 0.7904 0.7200 0.4964; 0.5052 0.7058 0.7183; 0.7915 0.5088 0.7935"}}, "notes_on_the_results": {"doubts": ["In r²SCAN+rVV10, PBEsol and the LDA a field of 1 MV/cm seems to switch the cell to another polarisation or form, so the permittivity between the fields includes that jump, and may not be reversible.", "In r²SCAN+rVV10, PBEsol and the LDA the cell is polar, so its permittivity may be a frozen ferroelectric's, and far from that at room temperature."]}, "run_times": ["a search with the learned potential PET-MAD (39 atoms): 244 s on 16 vCPUs (AMD EPYC).", "a search with the learned potential PET-MAD (39 atoms): 266 s on 32 vCPUs (Intel Xeon).", "PBEsol relaxation in VASP, 12 runs (39 atoms): 194 to 1,251 s each on 32 vCPUs (AMD EPYC, Intel Xeon).", "PBEsol forces on displaced atoms in VASP, 13 runs (39 atoms): 1,036 to 1,980 s each on 32 vCPUs (AMD EPYC, Intel Xeon).", "r²SCAN+rVV10 relaxation in VASP, 6 runs (39 atoms): 773 to 1,846 s each on 32 vCPUs (AMD EPYC, Intel Xeon).", "PBEsol permittivity and Born charges by perturbation theory in VASP, 2 runs (39 atoms): 1,627 to 1,730 s each on 32 vCPUs (AMD EPYC).", "r²SCAN+rVV10 forces on displaced atoms in VASP, 10 runs (39 atoms): 717 to 1,374 s each on 32 vCPUs (AMD EPYC, Intel Xeon).", "r²SCAN+rVV10 forces on a crystal that slides across the grid in VASP, 3 runs (39 atoms): 1,768 to 2,391 s each on 16 vCPUs (AMD EPYC, Intel Xeon).", "r²SCAN+rVV10 relaxation under constant forces in VASP, 6 runs (39 atoms): 835 to 1,891 s each on 32 vCPUs (AMD EPYC, Intel Xeon).", "PBEsol relaxation under constant forces in VASP, 2 runs (39 atoms): 775 to 1,000 s each on 32 vCPUs (AMD EPYC).", "LDA relaxation in VASP (39 atoms): 480 s on 32 vCPUs (AMD EPYC).", "LDA forces on displaced atoms in VASP, 6 runs (39 atoms): 213 to 1,092 s each on 32 vCPUs (AMD EPYC, Intel Xeon).", "LDA permittivity and Born charges by perturbation theory in VASP (39 atoms): 1,123 s on 32 vCPUs (AMD EPYC).", "LDA relaxation under constant forces in VASP, 2 runs (39 atoms): 649 to 700 s each on 32 vCPUs (AMD EPYC).", "r²SCAN+rVV10 levels on a fine mesh in VASP (39 atoms): 845 s on 32 vCPUs (Intel Xeon).", "PBEsol levels on a fine mesh in VASP, 2 runs (39 atoms): 299 to 324 s each on 32 vCPUs (AMD EPYC, Intel Xeon).", "LDA levels on a fine mesh in VASP (39 atoms): 532 s on 32 vCPUs (AMD EPYC).", "HSE06 single point in VASP (39 atoms): 869 s on 32 vCPUs (Intel Xeon).", "dielectric-dependent hybrid single point in VASP (39 atoms): 729 s on 32 vCPUs (AMD EPYC)."]}